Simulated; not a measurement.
{"formula": "CaMoO4", "space_group": "I4_1/a", "property": "each d shell's own U and V, and the gap and moments with them", "method": {"name": "linear response for U and V in r²SCAN, starting from the crystal as relaxed in r²SCAN", "program": "dft", "settings": {"element": "Mo"}, "run_in": "r²SCAN+U+V", "as_run": ["The DFT code calculated U and V by linear response in r²SCAN, without spin and with no atom moved, and repeated that until they were self-consistent."], "by_quantity": ["band gap: r²SCAN with its own U and V"], "in_general": "U, the repulsion within a d shell, and V, that with the ligands' p shells, come from their occupations' response to shifted levels, self-consistently in r²SCAN, on the ground state's structure and magnetic order. A U belongs to its functional and orbitals, here the 2+ ions'. Gaps missed measured ones by 0.4 eV on average in chlorides, bromides and chalcogenides, and 1 in oxides. MnF₂'s is over 3 eV too narrow. The DFT code calculates the states, their responses and each U and V. Our own scripts take means, gaps and orbitals' shares from its outputs, and the middle of any V that it gives only as a range.", "caveats": ["U and V are calculated, but the orbitals on which they act were chosen here partly for giving gaps nearer to some measured ones, perhaps including this crystal's."]}, "notes": ["The DFT code calculated U and V by linear response in r²SCAN, without spin and with no atom moved, and repeated that until they were self-consistent."], "values": {"mean_U_by_linear_response_in_r²SCAN_in_eV": 3.51, "mean_V_to_the_ligands_by_linear_response_in_r²SCAN_in_eV": 1.33, "band_gap_by_r²SCAN+U+V_in_eV": 4.6, "band_gap_by_r²SCAN+U_with_its_own_U_and_no_V_in_eV": 3.97, "largest_moment_of_an_atom_by_r²SCAN+U+V_in_μB": 0}, "structure": {"origin_choice": 2, "cell": {"a": 5.226, "c": 11.383}, "sites": [["Ca", "4a", 0, 0.25, 0.125], ["Mo", "4b", 0, 0.25, 0.625], ["O", "16f", 0.1506, 0.0075, 0.7097]], "relaxed_in": "r²SCAN", "starting_structure": "a measured one from the Crystallography Open Database"}, "notes_on_the_results": {"notes": ["U: Mo 3.51 eV. V: Mo–O 1.33 eV at 1.78 Å.", "Raising the d levels of one Mo atom drives electrons out of its shell at 0.419 per eV with the potential held, and at 0.160 once the other electrons have responded. U is roughly the difference of those two rates' reciprocals.", "Occupations of the natural d orbitals, out of 1: Mo, 3.79 electrons, 0.39 × 3, 0.36 × 2 of each spin.", "Band gap: U and V give 4.60 eV, the same U alone gives 3.97 eV, and plain r²SCAN gives 3.80 eV.", "Within 0.3 eV of the k-mesh's band edges, the valence band is 98% O p, and the conduction band 63% Mo d and 27% O p. Here d is counted on the 2+ ions' orbitals."]}, "run_times": {"this_calculation": ["r²SCAN+U+V self-consistent Hubbard parameters by DFPT with ground states and bands (12 atoms, 16 k-points, 16-point q-mesh): 2.7 min on 16 vCPUs (Intel Xeon)."]}}